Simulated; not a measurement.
{"formula": "Sr2PtIn2", "space_group": "C2/m", "property": "surface energy and work function", "of": {"face": "(2 0 -1)", "termination": "Sr, with Sr at 0.54 Å and In at 0.98 Å beneath it as cut"}, "method": {"name": "r²SCAN on a slab", "program": "dft", "known_error": "In our r²SCAN tests, work functions were 0.2 eV too low on average and up to 0.7 (37 faces of 16 crystals), and five elements' mean surface energies within 21% of measurement; compounds' are untested."}, "notes": ["The surface stress is rough: in our test on one face of a metal, it went from 0.8 to 1.9 N/m with the mesh and the thickness.", "The cut breaks 12.1 Sr–In (3.44 to 3.64 Å), 10.1 Sr–Sr (3.91 to 4.10 Å) and 4.0 Sr–Pt (3.48 Å) bonds per nm², for the two new faces together.", "The slab is bare and stoichiometric. A learned potential (PET-OMat) chose its cut and starting positions, from which r²SCAN relaxed it. A reconstruction may have been missed, and no other thickness was tried.", "The values leave out spin–orbit coupling."], "values": {"surface_energy_J_per_m2": 0.46, "work_function_eV": 2.45, "tensile_surface_stress_averaged_over_directions_N_per_m": 0.5, "outer_atoms_move_out_from_slab_middle_A": {"Sr": -0.21}}, "structure": {"cell": {"a": 11.931, "b": 4.449, "c": 12.098, "beta": 113.84}, "sites": [["Sr", "4i", 0.0092, 0, 0.1649], ["Sr", "4i", 0.1927, 0, 0.6228], ["Pt", "4i", 0.3057, 0, 0.1762], ["In", "4i", 0.3161, 0, 0.9444], ["In", "4i", 0.4778, 0, 0.6152]], "relaxed_in": "r²SCAN", "starting_structure": "a calculated one from the Alexandria database", "slab": {"atoms": 30, "thickness_A": 17.8, "surface_cell": {"a": 4.45, "b": 11.34, "gamma": 78.7}}}, "ground_state": {"method": "r²SCAN", "program": "dft", "energy_above_hull_meV_per_atom": 35, "magnetic_order": "none"}, "run_times": {"this_property": ["The learned potential PET-OMat, first guess at the structure, which DFT may not use (10 atoms): 8 s on 4 vCPUs (AMD EPYC).", "The learned potential PET-OMat, screening and relaxations of candidate slabs, 3 runs (at most 112 atoms): from 54 s (1 face) to 2.6 min (14 faces) on 16 vCPUs, summing to 4.5 min.", "r²SCAN relaxation in a fixed cell, 4 runs (cell with vacuum): from 15 s (10 atoms, 81 k-points, 4 steps) to 2.3 min (30 atoms, 36 k-points, 5 steps) on 16 vCPUs (Intel Xeon), summing to 4.2 min.", "r²SCAN single point, 7 runs: from 19 s (10 atoms, 169 k-points, cell with vacuum) to 70 s (10 atoms, 780 k-points) on 16 vCPUs, summing to 5.0 min.", "Together these used 3.7 vCPU-hours.", "These runs were for 4 cuts of its faces together."]}}